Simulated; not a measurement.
{"formula": "TiBe12", "space_group": "I4/mmm", "property": "relaxed structure and ground state", "method": {"name": "PBE+D3", "program": "dft", "in_general": "The crystal is relaxed with density functional theory in a plane-wave PAW code, using PBE+D3, with spin. That is PBE, a GGA functional, with the D3(BJ) correction for dispersion forces. DFT starts from a learned potential's guess (PET-MAD or PET-OMat) where that lies near the starting structure, and from the starting structure too where the guess goes far. A few collinear magnetic orders are tried wherever a moment survives, and the relaxation keeps the starting symmetry unless such an order lowers it. All this is at 0 K, for perfectly ordered crystals, without zero-point energy, spin–orbit coupling or a Hubbard U."}, "structure": {"cell": {"a": 7.182, "c": 4.07}, "sites": [["Ti", "2a", 0, 0, 0], ["Be", "8f", 0.25, 0.25, 0.25], ["Be", "8i", 0.3519, 0, 0], ["Be", "8j", 0.2822, 0.5, 0]], "relaxed_in": "PBE+D3", "starting_structure": "a calculated one from the Materials Project", "before_relaxation": {"space_group": "I4/mmm", "cell": {"a": 7.325, "c": 4.164}, "sites": [["Ti", "2a", 0, 0, 0], ["Be", "8f", 0.25, 0.25, 0.25], ["Be", "8i", 0.3508, 0, 0], ["Be", "8j", 0.2829, 0.5, 0]]}}, "values": {"volume_Å3_per_atom": 8.08, "density_g_per_cm3": 2.47, "formation_energy_eV_per_atom": -0.147, "band_gap_eV": 0.0, "magnetic_order": "none"}, "notes_on_the_results": {"notes": ["Relaxed TiBe₁₂: space group I4/mmm, 13 atoms in the primitive cell, 8.08 Å³ per atom, 2.47 g/cm³", "Neighbours: Ti has 20 Be (4 at 2.53, 8 at 2.57 and 8 at 2.74 Å). Be1 has 10 Be (2 at 2.03, 4 at 2.08 and 4 at 2.19 Å) and 2 Ti at 2.74 Å [icosahedron]. Be2 has 13 Be at 2.13 to 2.53 Å and 1 Ti at 2.53 Å. Be3 has 10 Be at 2.08 to 2.29 Å and 2 Ti at 2.57 Å [distorted icosahedron].", "Formation energy: −0.147 eV per atom, from ω-Ti (space group P6/mmm; PBE+D3 puts this form 15 meV per atom lower than hcp Ti) and hcp Be (space group P6_3/mmc).", "Magnetism: no moments. No lower state came from starting with parallel or opposed spins.", "Band gap (PBE+D3): none, so it is a metal. The density of states at the Fermi level, averaged over about 0.1 eV, is 0.22 per eV per atom."]}, "run_times": {"this_calculation": ["PBE+D3 single point, 7 runs: from 3 s (13 atoms, 360 k-points, light settings) to 28 s (26 atoms, 160 k-points, spin-polarised, light settings) on 4 vCPUs, summing to 2.0 min.", "PBE+D3 single point, 2 runs (26 atoms, spin-polarised, light settings): 4 s (180 k-points) and 4 s (160 k-points) on 16 vCPUs (AMD EPYC).", "PBE+D3 relaxation (13 atoms, 360 k-points, 6 steps): 31 s on 4 vCPUs (Intel Xeon).", "PBE+D3 relaxation (13 atoms, 864 k-points, 6 steps): 4 s on 16 vCPUs (AMD EPYC).", "PBE+D3 single point with band energies (13 atoms, 500 k-points, bands at 195 k-points): 6 s on 4 vCPUs (AMD EPYC).", "s-dftd3, D3 dispersion energies at several volumes (13 atoms): 1 s on 4 vCPUs (AMD EPYC).", "Together these used 14 vCPU-minutes."]}}